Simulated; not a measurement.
{"formula": "MnUO4", "space_group": "Imma", "property": "band gap", "method": {"name": "HSE06, without phonons or spin–orbit coupling, but for the values that name the coupling", "program": "dft", "known_error": "In our tests on eight chalcogenides of divalent manganese, HSE06 missed the measured gap by 0.3 eV on average, and was about 1 eV too narrow in the one oxide."}, "notes": ["The least direct gap is taken within one spin.", "That is with the moments along c, and is only an estimate, since a magnet's band edges may be other states in the two methods.", "Coordinates of k are in the reciprocal axes of the conventional cell.", "The remaining notes are on the crystal's structure and ground state.", "r²SCAN+U can choose the wrong magnetic order, or give one to a crystal that really has none."], "values": {"band_gap_eV": 1.95, "gap_type": "indirect", "valence_top_at": "zone-boundary point k = (0.5, 0, 0.5)", "conduction_bottom_at": "zone-boundary point k = (0, 1, 0)", "least_direct_gap_eV": 2.01, "least_direct_gap_at": "zone-boundary point k = (0.5, 0, 0.5)", "band_gap_with_spin_orbit_eV": 1.79, "sizes_of_the_largest_moments_within_atomic_spheres_μB": {"Mn": 4.15, "U": 0.14}}, "measured": ["Measured: ordered moment 4.9 μB (for Mn, neutron diffraction).", "Measured: ordered moment 4.88 μB (orthorhombic, for Mn, 4.2 K)."], "structure": {"cell": {"a": 6.649, "b": 7.007, "c": 6.726}, "sites": [["Mn", "4a", 0, 0, 0], ["U", "4e", 0, 0.25, 0.4823], ["O", "8h", 0, 0.0137, 0.6907], ["O", "8i", 0.2063, 0.25, 0.0188]], "relaxed_in": "r²SCAN+U (U = 1.7 eV on Mn and 1 eV on uranium)", "starting_structure": "a measured one from the Crystallography Open Database"}, "ground_state": {"method": "r²SCAN+U", "program": "dft", "energy_above_hull_meV_per_atom": 17, "band_gap_eV": 0.9, "band_gap_with_spin_orbit_eV": 0.74, "magnetic_order": "ferromagnetic"}, "notes_on_the_results": {"notes": ["Both edges belong to the majority spin.", "The gap with spin–orbit coupling is HSE06's, less the 0.16 eV that the coupling takes from the gap in r²SCAN+U on this structure."]}, "run_times": {"this_property": ["HSE06 single point with band energies (12 atoms, 45 k-points, bands at 7 k-points, spin-polarised): 2.1 min on 16 vCPUs (AMD EPYC)."]}}